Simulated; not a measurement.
{"formula": "CeCoIn5", "space_group": "P4/mmm", "property": "magnetic ground state among collinear orders", "method": {"name": "r²SCAN", "program": "dft", "known_error": "On compounds of Ce, Yb and the actinides in our tests, it told rightly whether a magnet has a net moment or is an antiferromagnet in 29 of 41, and gave moments to 30 of 43 that have no magnetic order."}, "notes": ["The moments are spins alone, and a site's is that within a sphere whose radius is about 0.4 of its atom's shortest bond.", "r²SCAN leaves the 4f electron of trivalent Ce at the Fermi level, which can make an insulator a metal. A partly filled 4f shell has several states in r²SCAN, and a calculation can end in one that is up to 0.1 eV per atom above the lowest.", "r²SCAN can give a metal moments that are too large, or that the real one lacks, and can choose the wrong order.", "The moment on Ce is the spin alone, without the orbital moment, which opposes the spin and is usually larger."], "caution": "Some of these results are doubtful; see the notes after them.", "structure": {"cell": {"a": 4.635, "c": 7.492}, "sites": [["Ce", "1a", 0, 0, 0], ["Co", "1b", 0, 0, 0.5], ["In", "1c", 0.5, 0.5, 0], ["In", "4i", 0, 0.5, 0.3089]], "relaxed_in": "r²SCAN", "starting_structure": "a measured one from the Crystallography Open Database"}, "values": {"magnetic_order": "antiferromagnetic", "kind_of_order_is_decided_in_this_method": true, "net_moment_μB_per_formula_unit": 0.0, "site_moments_μB": {"Ce": [0.98, -0.98], "Co": [1.06, -1.06]}, "list_of_orders": [{"order": "the ground state's order (spins opposed in all of the Co–Co pairs at 4.61 Å and all of the Ce–Ce pairs at 4.61 Å)", "energy_meV_per_magnetic_atom": -13.8}, {"order": "spins opposed in all of the Ce–Ce pairs at 4.61 Å (no moment on Co)", "energy_meV_per_magnetic_atom": -1.8}, {"order": "spins opposed in half of the Ce–Ce pairs at 4.61 Å (no moment on Co)", "energy_meV_per_magnetic_atom": -1.4}, {"order": "parallel spins (0.1 μB on Co)", "energy_meV_per_magnetic_atom": 0}]}, "measured": ["Measurements find no magnetic order (quoted by Kaczorowski et al., arXiv:1001.4607, 2010)."], "ground_state": {"method": "r²SCAN", "program": "dft", "energy_above_hull_meV_per_atom": 0}, "notes_on_the_results": {"notes": ["By their coarse meshes of k-points, the list's energies can be several meV off.", "Co spins are opposed in all of the Co–Co pairs at 4.64 Å and in none at 6.55 Å. Ce spins are opposed in all of the Ce–Ce pairs at 4.64 Å and in none at 6.55 Å. The spins form alternating (110) layers, 3.3 Å apart.", "This is the lowest state found from seven collinear starts. The list's distances and energies, per Ce or Co atom, are from rougher runs with fewer k-points, on the structure relaxed from parallel spins. With the two compared states relaxed and with the full k-points, this state lies 23 meV per Ce or Co atom below the state that parallel spins led to. The list leaves out further states, from +2.4 up."]}}